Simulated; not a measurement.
{"formula": "NiP2", "space_group": "C2/c", "property": "relaxed structure and formation energy", "method": {"name": "r²SCAN", "program": "dft", "known_error": "On compounds other than oxides and halides in our tests, it missed measured formation enthalpies by 0.06 eV per atom and volumes by 1.6% on average. Its competing phases and elements may have used any of our builds. Put on one zero, their energies agreed within 0.13 meV per atom in nine of ten, but about one magnetic run in fifty ended in another state."}, "notes": ["A learned potential took the relaxation's first steps, and DFT finished it. No distortion of lower symmetry was looked for, except any that an order of spins or orbitals brings, so the crystal may be unstable against one.", "The hull is built from a list of measured and predicted phases of these elements, in the same method. Most of those were relaxed by a learned potential and then loosely by DFT, which in a few left the potential's cell as it was.", "In our tests the cohesive energies of 22 transition metals missed by 0.4 eV per atom on average, and a compound carries its elements' errors in proportion.", "The formation energy is relative to ferromagnetic fcc Ni and black P (measured enthalpies usually start from red P or else from white P, which lies higher).", "A real form can lie above another if it is made at high pressure or temperature. DFT can also misrank two forms, as r²SCAN puts rutile above anatase, and hcp Co above bcc."], "caution": "Some of these results are doubtful; see the notes after them.", "values": {"formation_energy_eV_per_atom": -0.416, "energy_above_hull_meV_per_atom": 20, "cohesive_energy_eV_per_atom": 4.22, "band_gap_eV": 0.49, "gap_is_direct": false, "least_direct_gap_eV": 0.54, "density_g_per_cm3": 4.55, "volume_Å3_per_atom": 14.69, "magnetic_order": "none", "dimensions_of_bonding": 3, "is_polar": false, "nearest_neighbours_Å": {"Ni–P": 2.19}, "neighbours": {"Ni": "4 P at 2.19 Å [NiP₄ square]", "P": "2 Ni at 2.19 Å and 2 P at 2.23 Å"}, "shortest_distances_of_other_pairs_Å": {"Ni–Ni": 3.08}, "lowest_mixture_of_other_formulas": [{"formula": "NiP3", "space_group": "Im-3", "share_of_atoms": 0.727, "formation_energy_eV_per_atom": -0.333, "structure_is_from": "the Materials Project"}, {"formula": "Ni5P4", "space_group": "P6_3mc", "share_of_atoms": 0.273, "formation_energy_eV_per_atom": -0.504, "structure_is_from": "the Materials Project"}], "energy_above_that_mixture_meV_per_atom": -36}, "measured": ["Measured at an unlisted temperature: a = 6.352 Å, b = 5.604 Å, c = 5.621 Å and β = 119.62° (Kristallografiya 45, 974, 2000; COD 1526196). The relaxed volume is 1.4% larger. In the measured cell, the relaxed fractional coordinates put every atom within 0.03 Å of its measured place.", "The measured band gap is 0.73 eV, at room temperature, by optical absorption, on a single crystal, taken here to be of the form with space group C2/c (Odile et al., Inorganic Chemistry, 1978).", "A measured gap includes the effects of vibrations and of spin–orbit coupling, which usually narrow it, and an optical one is lower again by the exciton's binding. Where the gap is indirect, a value that isn't said to be direct or indirect may be the lowest direct gap.", "Measured: band gap 0.5 eV (monoclinic, polycrystal, thermal gap, extrapolated to 0 K, resistivity versus temperature).", "Measured: band gap 0.5 eV (monoclinic, polycrystal, thermal gap extrapolated to 0 K, resistivity vs temperature).", "Measured: density 4.576 g/cm³ (x-ray).", "Measured: density 4.62 g/cm³.", "Measured: formation enthalpy -30.9 kcal/mol (298 K).", "Measured: formation enthalpy -129 kJ/mol, or -0.4457 eV/atom (powder, thermochemical tables).", "Measured: formation enthalpy -129.3 kJ/mol (298 K, relative to white phosphorus).", "Measured: optical gap 0.73 eV (298 K).", "Measured: volume 14.50 Å³/atom (diffraction)."], "structure": {"cell": {"a": 6.472, "b": 5.574, "c": 5.596, "beta": 119.16}, "sites": [["Ni", "4c", 0.25, 0.25, 0], ["P", "8f", 0.1953, 0.115, 0.3332]], "relaxed_in": "r²SCAN", "before_relaxation": {"source": "a measured one from the Crystallography Open Database", "space_group": "C2/c", "cell": {"a": 6.352, "b": 5.604, "c": 5.621, "beta": 119.62}, "sites": [["Ni", "4c", 0.25, 0.25, 0], ["P", "8f", 0.1995, 0.1153, 0.3361]]}}, "notes_on_the_results": {"notes": ["With a gap as narrow as this crystal's, r²SCAN can put the wrong valley lowest, as it does in Ge.", "Through its 4 P, Ni shares corners with 4 Ni (Ni–P–Ni 128°).", "The crystal lies 20 meV per atom above another structure of this formula, one built by analogy with a form of CoP₂, in space group Pnnm. That structure has a formation energy of −0.436 eV per atom and 13.7 Å³ per atom, and is listed with 6 atoms in its primitive cell. On its own mesh of k-points, that structure's gap is zero in r²SCAN.", "The relaxed crystal is itself among the listed phases, one from the Materials Project, and the Materials Project or the COD lists a sample in its space group.", "No moments survive from a start with parallel spins.", "The band gap is indirect, from a point near k = (0.45, 0.22, −0.44) to a point near k = (0.5, 0, −0.62). The least direct gap lies at a point near k = (0.51, 0, −0.6). Here k is in the reciprocal axes of the conventional cell.", "In r²SCAN, a gap as narrow as this crystal's is often half the real one, or less."]}, "run_times": {"relaxation_and_ground_state": ["r²SCAN single point, 3 runs (6 atoms): from 5 s (96 k-points, spin-polarised) to 8 s (441 k-points) on 4 vCPUs (AMD EPYC), summing to 21 s.", "r²SCAN relaxation (6 atoms, 216 k-points, 6 steps): 9 s on 4 vCPUs (AMD EPYC).", "r²SCAN single point with band energies (6 atoms, 240 k-points, bands at 398 k-points): 21 s on 16 vCPUs (Intel Xeon).", "r²SCAN single point with band energies, 3 runs (6 atoms, 240 k-points): from 6 s (bands at 45 k-points) to 8 s (bands at 89 k-points) on 4 vCPUs (AMD EPYC), summing to 21 s.", "Together these used 9.0 vCPU-minutes."]}}